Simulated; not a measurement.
{"formula": "BaGaSn", "space_group": "P3m1", "property": "optical response and colour of a metal", "method": {"name": "r²SCAN", "program": "dft", "known_error": "In our tests on 21 metals, its reflectance near 633 nm missed the measured one by 4 percentage points in the median, but by 19 to 28 in copper, TiN and AuAl₂, and in an earlier test by 38 in VN."}, "notes": ["The spectrum is that of independent particles, without local fields or spin–orbit coupling. The free electrons' damping isn't calculated, but taken as 0.1 eV. The transitions between bands are smeared by 0.1 eV, and their lifetimes, which would smooth peaks and dips, are left out.", "A reflectance is a flat surface's at normal incidence, and the colour is that of its mirror reflection in daylight. They and ε are means over polarisations. The film is free-standing and has that mean ε, and the sunlight is AM1.5G. The sphere is far smaller than the wavelength, and a value for a range is a mean over photon energy. The dip is the lowest clear local minimum from 390 to 750 nm, and its place is only rough.", "The lowest plasmon is taken as the first energy at which ε₁ rises through zero with an ε₂ under 2, or under 5 if that zero is sharp. The strongest peak of energy loss can lie far higher. Over 8 eV ε₁ often grazes zero, so the plasmon can be many eV wide, and another zero could have counted. Its energy hasn't been tested against measurement."], "caution": "The crystal's structure or ground state is in some doubt; see the notes after the results.", "values": {"unscreened_plasma_energy_of_free_electrons_eV": 3.27, "least_unscreened_plasma_energy_over_polarisations_eV": 3.01, "polarisation_of_plasmon_and_onset": "across c", "lowest_plasmon_eV": 10.69, "interband_onset_eV": 0.38, "reflectance_percent": {"450 nm": 42, "550 nm": 37, "633 nm": 49, "650 nm": 49}, "permittivity_at_633_nm": {"ε1": 2.3, "ε2": 19}, "dip_in_reflectance": {"wavelength_nm": 530, "reflectance_percent": 35}, "interband_ε2": {"0.5 eV": 4.0, "0.75 eV": 7.5, "1 eV": 8.1, "1.25 eV": 8.3, "1.5 eV": 15, "2 eV": 17, "3 eV": 14, "5 eV": 7.8}, "colour_CIELAB": {"L*": 70, "a*": 11, "b*": -1, "C*": 11}, "sunlight_absorbed_by_an_opaque_piece_percent": 57, "daylight_through_a_10_nm_film_percent": 35, "width_of_hyperbolic_range_eV": 0.0, "absorption_of_a_small_sphere_in_water_um2_per_um3": {"400 to 700 nm": 13, "700 to 1350 nm": 4.8}, "mean_interband_ε2_from_800_to_2500_nm": 8.6}, "structure": {"cell": {"a": 4.591, "c": 5.258}, "sites": [["Ba", "1a", 0, 0, 0], ["Ga", "1b", "1/3", "2/3", 0.4231], ["Sn", "1c", "2/3", "1/3", 0.5335]], "relaxed_in": "r²SCAN", "starting_structure": "a calculated one from the Alexandria database"}, "ground_state": {"method": "r²SCAN", "program": "dft", "energy_above_hull_meV_per_atom": 9, "magnetic_order": "none"}, "notes_on_the_results": {"notes": ["The free electrons' plasma energy is 3.27 eV (3.4 across c and 3.0 along c). The plasmon is given for light polarised across c, where the crystal conducts best. That polarisation's ε₁ first rises through zero at 0.68 eV, but with an ε₂ of 12 that is too damped to count as a plasmon. The lowest zero that is sharp, or has little loss, is the plasmon at 10.69 eV.", "Up to 8 eV, the mean ε₂ of the transitions between bands has local peaks of 21 at 1.8 eV and 14 at 2.9 eV. For light polarised across c, the ε₂ of the transitions between bands first reaches 1 at 0.38 eV. A clear window, in which it stays under 1 just above the plasmon, is looked for only where the plasmon lies under 5 eV.", "At 633 nm, by axis, ε is 1.2 + 23i across c and 4.4 + 9.4i along c. Depending on the polarisation, it reflects 55% across c and 35% along c, a contrast of 20 points.", "Between 0.5 and 5 eV, a small sphere of it in water absorbs with its most prominent peak at 2.22 eV, where its cross-section for each volume is 17 μm² per μm³ and ε is 3.3 + 6.0i for the polarisation that absorbs most. By 5 eV that cross-section has risen further, to 76. The sphere's plasmon needs ε₁ near −3.5 and a small ε₂.", "From 2.99 eV to 5.02 eV, ε₁ is negative for one polarisation and positive for another, and that is the widest of several such stretches. But to count as hyperbolic it has to be larger in size than ε₂ in both, and no such range is 0.05 eV wide. Within that stretch it comes nearest at 3.93 eV, where ε is −5.4 + 10i across c and 5.9 + 11i along c.", "The remaining notes are on the crystal's structure and ground state.", "The crystal lies 9 meV per atom above another structure of this formula, one built by analogy with a form of BaGaGe, in space group P6_3/mmc."]}, "run_times": {"this_property": ["r²SCAN single point with independent-particle optics (3 atoms, 800 k-points, 51 bands, k·p interpolation between the k-points): 51 s on 4 vCPUs (Intel Xeon)."]}}